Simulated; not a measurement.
{"formula": "Rb2WI6", "space_group": "I4/m", "property": "refractive index and optical absorption", "method": {"name": "r²SCAN+U+rVV10 by independent particles, moved to HSE06's gap, without excitons, local fields, phonons or spin–orbit coupling", "program": "dft", "known_error": "We have no test on magnets, and in our tests on 54 other crystals with direct gaps over 1.2 eV, it missed the refractive index measured below the gap by 3% on average."}, "notes": ["In a magnet one shift for all transitions is crude, and those within an ion's own shell, which colour many such crystals, are missing. If p, d or f levels of W and I form a band edge, spin–orbit coupling mixes them, which can brighten a weak or forbidden transition, though not one that parity forbids, and can shrink the spread between polarisations.", "Spin–orbit coupling, which is left out, may change the gap and this spectrum.", "The onsets share the error of HSE06's gap. In our one test on a magnet of a 4d or 5d metal HSE06's gap was about 2 eV wider than the measured one, and in 44 magnetic insulators of 3d metals it missed by 0.7 eV on average.", "The remaining notes are on the crystal's structure and ground state.", "The magnetic orders were compared without spin–orbit coupling, which is strong on W, and can change which is lowest.", "r²SCAN+U+rVV10 can choose the wrong magnetic order, or give one to a crystal that really has none."], "caution": "Some of these results are doubtful; see the notes after them.", "structure": {"cell": {"a": 7.665, "c": 12.308}, "sites": [["Rb", "4d", 0, 0.5, 0.25], ["W", "2a", 0, 0, 0], ["I", "4e", 0, 0, 0.2296], ["I", "8h", 0.1962, 0.3022, 0]], "relaxed_in": "r²SCAN+U+rVV10 (U = 3 eV on W)", "starting_structure": "a calculated one from the Open Quantum Materials Database"}, "values": {"refractive_index_at_long_wavelengths": 2.4, "electronic_permittivity": 5.76, "refractive_index_at_589_nm": 2.14, "refractive_index_at_589_nm_by_polarisation": {"across c": 2.09, "along c": 2.25}, "birefringence_at_long_wavelengths": 0.406, "birefringence_at_589_nm": 0.175, "abbe_number": null, "onset_of_direct_absorption_at_1_per_μm_eV": 1.05, "onset_above_band_gap_eV": 0.0, "onset_of_direct_absorption_at_10_per_μm_eV": 1.18, "direct_absorption_at_589_nm_per_μm": 1.1, "efficiency_of_an_ideal_solar_cell_0.5_μm_thick_by_direct_absorption_percent": 29.6}, "ground_state": {"method": "r²SCAN+U+rVV10", "program": "dft", "energy_above_hull_meV_per_atom": 3, "magnetic_order": "antiferromagnetic"}, "notes_on_the_results": {"notes": ["Every transition is moved down by 0.07 eV, which makes the least direct gap 1.05 eV, as in HSE06. That is also its band gap.", "The transition across r²SCAN+U+rVV10's least direct gap is weak: its Kane energy 2|p|²/m is 0.91 eV, as a mean over polarisations (1.4 across c and 0.00 along c). That is summed over the 3 transitions within about 0.03 eV of the lowest. The first transition at that point whose mean Kane energy is 1 eV or more lies 2.45 eV higher.", "Some polarisation reaches 1 per μm at 1.05 eV, and at 2.75 eV all of them do, a spread of 1.69 eV. By axis, it is first reached at 1.05 eV across c and 2.75 eV along c. In between, the strongest absorption falls back to 1.4 per μm, at 2.29 eV.", "Up to 8 eV, the mean ε₂, smoothed by 0.1 eV, has peaks of 4.8 at 1.3 eV, 1.5 at 2.7 eV, 4.0 at 3.6 eV and 6.2 at 7.0 eV.", "Light of 589 nm lies above the direct gap, so the index there is the real part of a complex one, which we haven't tested and which can change fast with the wavelength. The mean index rises by 0.4553 from 656 to 486 nm, for an Abbe number of 2.5, which doesn't count, since the crystal absorbs at or near those wavelengths.", "Sunlight (AM1.5G) offers 45.4 mA/cm² above the band gap of 1.05 eV, of which a film 500 nm thick on a mirror, with no reflection at its front, absorbs 42.3. With only the radiative loss of a perfect absorber with that gap, a film's efficiency would be 29.6%.", "The order of its spins splits polarisations that the given structure makes alike, so the spread of the onsets is unsure, and the birefringence may owe something to that order.", "The remaining notes are on the crystal's structure and ground state.", "The ground state's band edges weren't searched for again with spin–orbit coupling, so its gap with that may be too wide.", "The gap in r²SCAN+U+rVV10 may be too narrow, but a U on Mo or W can also open a gap in a crystal that is really a metal."]}, "run_times": {"this_property": ["HSE06 single point with band energies, 2 runs (18 atoms, 12 k-points, bands at 6 k-points, spin-polarised): 67 to 94 s each on 32 vCPUs.", "PBEsol+U single point, 2 runs (18 atoms, 4 k-points, spin-polarised): 10 to 16 s each on 4 vCPUs (Intel Xeon).", "PBEsol+U search for the lowest filling of the orbitals (18 atoms, 4 k-points, spin-polarised, light settings): 2.5 min on 4 vCPUs (Intel Xeon).", "r²SCAN+U+rVV10 single point with independent-particle optics (18 atoms, 75 k-points, 264 bands, k·p interpolation between the k-points, spin-polarised): 4.9 min on 16 vCPUs (Intel Xeon).", "r²SCAN+U+rVV10 single point with independent-particle optics (18 atoms, 75 k-points, 1 k-point for the optics, 42 empty bands, spin-polarised): 91 s on 16 vCPUs (Intel Xeon).", "Together these used 3.3 vCPU-hours."]}}